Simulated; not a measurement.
{"formula": "Fe2Rh5Zn", "space_group": "I4/mmm", "property": "electric field gradients and quadrupole couplings", "method": {"name": "r²SCAN", "program": "dft", "known_error": "In our tests on 74 crystals, none a known magnet or with a U, 83 quadrupole couplings lay typically 10% from the measured ones, but small ones can be far off, and in four salts with nearly degenerate d orbitals Fe's Mössbauer splittings were mostly 1.6 to 3 times too large."}, "notes": ["The gradients are for atoms at rest. Vzz is the tensor's principal value of largest size. A coupling is the size of eQVzz/h, for the isotope's tabulated quadrupole moment Q (Stone, IAEA, INDC(NDS)-0833, 2021). A site's number counts its element's sites in the structure's order.", "The gradients are those of the magnetic state, whose order, uneven filling of the orbitals or slight distortion can give a site a gradient or an asymmetry that the structure's symmetry forbids. Where it makes a site's atoms differ, the largest is given. An NQR line leaves out the hyperfine field of that order, which would split it.", "The remaining notes are on the crystal's structure and ground state.", "r²SCAN puts the magnetic metals Cr, Fe and Co too low in energy beside many of their compounds, so one that has been made can seem unstable, most of all where that element is among its competing phases.", "r²SCAN can give a metal moments that are too large, or that the real one lacks, and can choose the wrong order."], "caution": "Some of these results are doubtful; see the notes after them.", "values": {"sites": {"Fe": {"Vzz_1e21_V_per_m2": -0.82, "asymmetry": 0.51}, "Rh1": {"Vzz_1e21_V_per_m2": -1.59, "asymmetry": 0.29}, "Rh2": {"Vzz_1e21_V_per_m2": -1.94, "asymmetry": 0.58}, "Zn": {"Vzz_1e21_V_per_m2": 0.34, "asymmetry": 0.5, "Vzz_axis": "along c", "isotope": "67Zn", "quadrupole_coupling_size_MHz": 1.0, "highest_NQR_line_MHz": 0.288}}}, "structure": {"cell": {"a": 3.868, "c": 14.366}, "sites": [["Fe", "4e", 0, 0, 0.2515], ["Rh", "2a", 0, 0, 0], ["Rh", "8g", 0, 0.5, 0.1315], ["Zn", "2b", 0, 0, 0.5]], "relaxed_in": "r²SCAN", "starting_structure": "a calculated one from the Alexandria database"}, "ground_state": {"method": "r²SCAN", "program": "dft", "energy_above_hull_meV_per_atom": 124, "magnetic_order": "antiferromagnetic"}, "notes_on_the_results": {"notes": ["At Fe, Rh1 and Rh2, a coarser mesh of k-points may change the gradient by up to a quarter, or by 0.04 × 10²¹ V/m² where it is small.", "The remaining notes are on the crystal's structure and ground state.", "In its magnetic order, a distortion strains the crystal by up to 0.3% and shifts atoms by up to 0.02 Å, which is averaged out in the structure that is given."]}, "run_times": {"this_property": ["r²SCAN single point with electric field gradients, 2 runs (16 atoms, spin-polarised): 47 s (480 k-points) and 64 s (972 k-points) on 16 vCPUs (AMD EPYC)."]}}